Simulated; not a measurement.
{"formula": "Rb3LaAc2Te6", "space_group": "C2/m", "property": "orbital make-up of the electronic states", "method": {"name": "r²SCAN+rVV10, with Löwdin's projections of the states", "program": "our DFT code", "known_error": "In our tests on 61 crystals, our DFT code and VASP agreed within 0.05 eV on a centre and 1 point on a share nine times in ten, but another choice of orbitals often changes a share by 10 to 60% of itself, and typically moves a centre by 0.1 eV, or by 0.3 for an early metal's d and 0.7 for a metal's p."}, "notes": ["Our DFT code projects the states on free atoms' orbitals, made orthogonal by Löwdin's method, and our own script averages over energy, so counts and shares are approximate.", "A shell's centre is the mean energy of the middle 80% of its filled states, over all its element's atoms, and its marks are the means around their 10% and 90% points. Its count includes its share of the bonds, so a formally empty shell has one too.", "Energies are from the valence-band top, and states are counted down to −12 eV, or −17 for Rb 4p, La 5d, Ac 6d, Te 5s and Te 5p. A shell may have gaps between its marks, so its centre is a mean and needn't be a level. Weight in a distant band can pull a mark far out, and the centre too.", "The shares of the highest filled and the lowest empty state are means over any states that are degenerate with them. Those within 0.3 eV can differ, since a flatter band nearby can outweigh that state.", "The rest of the states lies in shells that aren't named, such as most elements' outer s, or in no orbital, as between the atoms. Most metals' empty p shells aren't projected on, so their neighbours' counts and shares take in part of that weight.", "The d shells of La and Ac are wide enough to take in part of the neighbours' states, so their weight in the filled states can be too high.", "The f shell of La is empty in the free atom, so its count is mixed in from other states, and its weight in the filled states depends much on the projection.", "The f shell of Ac is empty in the free atom, so its count is mixed in from other states, and its weight in the filled states depends much on the projection.", "These states are calculated without spin–orbit coupling, which would split Rb 4p and Te 5p.", "The remaining notes are on the crystal's structure and ground state.", "The gap in r²SCAN+rVV10 is typically 20 to 30% too narrow, by our tests.", "With spin–orbit coupling a gap in r²SCAN+rVV10 is usually too narrow, so it needn't be nearer the real one than the gap without."], "values": {"filled_shells": {"Rb 4p": {"electrons_per_atom": 6.0, "centre_eV": -10.6, "lower_mark_eV": -10.7, "upper_mark_eV": -10.2}, "La 5d": {"electrons_per_atom": 1.7, "centre_eV": null, "lower_mark_eV": null, "upper_mark_eV": -0.8}, "La 4f": {"electrons_per_atom": 0.2, "centre_eV": -0.58, "lower_mark_eV": -2.4, "upper_mark_eV": -0.2}, "Ac 6d": {"electrons_per_atom": 1.8, "centre_eV": null, "lower_mark_eV": null, "upper_mark_eV": -0.8}, "Ac 5f": {"electrons_per_atom": 0.4, "centre_eV": -1.82, "lower_mark_eV": -9.3, "upper_mark_eV": -0.3}, "Te 5s": {"electrons_per_atom": 1.7, "centre_eV": -9.41, "lower_mark_eV": -10.1, "upper_mark_eV": -9.2}, "Te 5p": {"electrons_per_atom": 4.8, "centre_eV": -1.06, "lower_mark_eV": -2.0, "upper_mark_eV": -0.4}}, "shares_within_0.3_eV_of_the_valence_band_top_percent": {"Te 5p": 89, "Ac 5f": 5, "La 4f": 2, "Ac 6d": 2, "La 5d": 1, "the rest": 3}, "shares_within_0.3_eV_of_the_conduction_band_bottom_percent": {"Ac 6d": 47, "La 5d": 27, "Te 5p": 7, "La 4f": 2, "Ac 5f": 1, "the rest": 15}, "shares_of_the_highest_filled_state_percent": {"Te 5p": 89, "Ac 5f": 7, "La 4f": 3, "the rest": 1}, "shares_of_the_lowest_empty_state_percent": {"Ac 6d": 50, "La 5d": 28, "Te 5p": 6, "the rest": 16}}, "structure": {"cell": {"a": 8.319, "b": 14.409, "c": 8.876, "beta": 108.22}, "sites": [["Rb", "2a", 0, 0, 0], ["Rb", "4g", 0, 0.3316, 0], ["La", "2d", 0, 0.5, 0.5], ["Ac", "4h", 0, 0.1664, 0.5], ["Te", "4i", 0.2456, 0, 0.715], ["Te", "8j", 0.2345, 0.3369, 0.7144]], "relaxed_in": "r²SCAN+rVV10", "starting_structure": "a calculated one from the Alexandria database"}, "ground_state": {"method": "r²SCAN+rVV10", "program": "our DFT code", "energy_above_hull_meV_per_atom": 2, "magnetic_order": "none"}, "notes_on_the_results": {"notes": ["Part of La 5d lies far down, among the s bands, which pull its lower mark down to −7.8 eV, and can pull its centre too, which comes out at −1.81 eV, so neither is given as a value.", "Part of Ac 6d lies far down, among the s bands, which pull its lower mark down to −9.5 eV, and can pull its centre too, which comes out at −2.27 eV, so neither is given as a value.", "The highest energy at which Rb 4p holds most of the states is −10.48 eV, and the next band begins 0.50 eV above that."]}, "run_times": {"this_property": ["Our DFT code, r²SCAN+rVV10 single point with density of states (12 atoms, 48 k-points, 448-point k-mesh for the density of states): 1.8 min on 16 vCPUs (Intel Xeon)."]}}